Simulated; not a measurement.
{"material": "amorphous SiO₂/largely crystalline HfO₂ with an oxide layer of 50% Ra and 50% Yb", "family": "dipole layers between amorphous silica and largely crystalline hafnia", "design": {"dopant": "Yb", "codopant": "Ra", "share": 50}, "added_cations_1e14_per_cm2": {"Ra": 3.63, "Yb": 3.63}, "method": "Learned potentials made this structure. NEP89 quenched the two films, and PET-MAD relaxed them, and then, with every mass set to 25 u, melted the middle of the stack at 5000 K, held it at 3200 K for 4.5 ps, cooled it to 1400 K in 9 ps and then to 100 K, and relaxed it. r²SCAN in VASP at 420 eV (PAW, Γ point, dipole correction) then relaxed it for up to 12 steps, towards 0.12 eV/Å. Atoms tagged 0 stayed where the potentials put them, and those tagged 2 moved as one body. A threshold shift is the vacuum step of a blank, which is the same stack with a layer of HfO₂, less this stack's. The learned potential is poor for open 4f shells, so it melted Lu in place of Yb, and only the DFT relaxation tells the two apart. There Yb is trivalent, with its 4f electrons held in the core, so their levels are left out of the gap. Our DFT code has no PAW file of Eu, Gd or Yb with 4f in the core, so VASP calculated these cells. The undoped ones are our DFT code's.", "check_against_measurements": "This method missed its check: for six elements, differences between mean shifts were 0.32 V off, where 0.25 was allowed and predicting no change gives 0.44. That supports a large change's direction, and not its size. The other quantities are unchecked. No measured shift was compared for Ra. No measured shift was compared for Yb.", "limits": "There is no silicon channel, gate metal or fixed charge, and the layer was put at the interface by hand. The potentials have no explicit long-range electrostatics. PET-MAD's energies favour large dipoles more than r²SCAN's do, so it probably exaggerates differences between layers. The slab's free faces can set its gap. The melt's height is fixed by an assumed volume for each oxide, which the added thickness mostly repeats.", "note": "This is one small glass. Its step scatters from glass to glass by 0.6 to 1.2 V, depending on the layer, so only the mean of many is a prediction. A state's shares are of its weight inside VASP's PAW spheres, and another division would give other shares.", "zero_of_the_shifts": "The blank only adds HfO₂ to HfO₂, which should shift nothing, yet its vacuum step lies 0.26 ± 0.05 V from that of the stack with no layer, for an unknown cause. So the zero of these shifts is unsure by about that much, and those from the blank were mostly more negative than the measured ones.", "threshold_shift_of_all_cells_V": {"mean": -0.791, "standard_error": 0.085, "cells": 128, "mean_from_the_stack_with_no_layer": -0.526}, "r2SCAN": {"vacuum_step_hafnia_less_silica_eV": 0.447, "slab_gap_eV": 3.485, "highest_filled_state_shares": {"O": 0.92, "Si": 0.0, "Hf": 0.07, "Yb": 0.01, "Ra": 0.0}, "lowest_empty_state_shares": {"O": 0.48, "Si": 0.21, "Hf": 0.09, "Yb": 0.11, "Ra": 0.11}, "threshold_shift_V": -1.331, "largest_force_left_eV_per_angstrom": 0.097, "dopants": {"Ra": {"effective_coordination_number": 5.85, "oxygen_bond_angstrom": 2.772, "share_of_its_oxygens_on_Si": 0.05, "share_of_its_oxygens_on_Hf": 0.95}, "Yb": {"effective_coordination_number": 4.82, "oxygen_bond_angstrom": 2.17, "share_of_its_oxygens_on_Si": 0.31, "share_of_its_oxygens_on_Hf": 0.62}}, "Si_O_Si_bridges": 45, "oxygens_on_one_Si": 6, "O_O_bonds": 0}, "structure_from_the_learned_potentials": {"cell_angstrom": [10.5, 10.5, 30.0], "elements": "O Si O O O O Si O O O Si O O Si O O Si Si Si O O Si O O O Si Si O Si O O O Si O O Si Si O O Si O Si O Si O O O O Si Si O O Si O O Si O O Si O O O O O O O Si O O O Si O O O Hf O O O O O Hf O O Hf O O Hf O O O Hf O O O Hf O O O Hf O Hf O O O O O O O O O O O Hf O O Hf Hf Hf O O Hf O O Hf Hf Hf Hf Hf Hf Hf O O O Hf Hf Hf O O O O O O Hf O Yb Yb Ra Ra O O Ra Ra O O O Yb O O Yb O O O", "tags": "010010001011001101110100101100110100100110001000000100100001011101101111112212221112112212212112212111222112122222112122222121222111111121111212111111111111111111", "positions_angstrom": [[7.891, 5.193, 6.544], [9.134, 2.085, 10.735], [6.822, 0.282, 8.274], [1.609, 0.13, 8.225], [1.728, 0.992, 10.535], [0.536, 1.276, 6.103], [8.693, 3.921, 7.209], [8.406, 7.182, 8.246], [1.745, 8.741, 10.97], [0.491, 7.145, 8.138], [9.969, 4.477, 10.009], [7.724, 1.736, 10.1], [2.058, 3.404, 5.595], [9.74, 7.282, 9.184], [9.85, 6.039, 10.212], [7.024, 8.947, 10.149], [4.563, 2.6, 8.483], [1.829, 10.241, 11.564], [2.293, 4.696, 10.981], [9.072, 3.697, 11.12], [5.439, 8.671, 7.978], [9.529, 0.018, 12.908], [3.94, 5.146, 5.456], [1.858, 6.798, 5.865], [3.34, 4.994, 9.82], [4.308, 0.776, 6.154], [2.668, 7.506, 11.535], [0.68, 10.234, 12.782], [6.03, 9.64, 9.128], [7.02, 7.79, 6.072], [5.681, 9.774, 12.774], [4.977, 1.751, 12.215], [7.302, 1.797, 8.54], [9.528, 8.509, 10.185], [4.41, 7.724, 5.71], [0.564, 7.515, 6.542], [8.156, 8.388, 11.135], [9.622, 7.086, 5.914], [4.414, 2.258, 5.406], [4.486, 3.096, 11.443], [9.352, 1.405, 12.135], [1.221, 1.483, 9.027], [6.127, 2.892, 8.581], [3.434, 6.524, 6.192], [3.101, 7.752, 13.066], [3.928, 3.719, 7.529], [5.436, 10.142, 5.797], [4.317, 1.161, 7.746], [8.194, 6.815, 6.665], [3.628, 3.622, 5.94], [8.135, 2.38, 7.256], [1.818, 6.102, 11.617], [0.884, 2.815, 6.524], [3.536, 6.479, 7.802], [10.15, 1.785, 9.497], [1.424, 10.497, 6.603], [8.848, 4.271, 8.769], [2.868, 0.084, 5.866], [5.616, 8.594, 6.361], [0.979, 4.007, 10.273], [0.703, 9.109, 6.284], [3.269, 10.381, 12.296], [3.044, 3.696, 12.04], [4.972, 10.353, 10.188], [10.112, 3.799, 6.435], [3.998, 2.522, 9.975], [4.196, 6.26, 9.257], [1.507, 2.741, 8.04], [5.754, 5.983, 9.187], [8.568, 9.369, 12.36], [4.812, 0.192, 11.776], [3.85, 7.392, 10.414], [2.758, 8.373, 20.425], [6.796, 5.696, 20.925], [10.164, 0.653, 23.065], [8.416, 10.037, 22.778], [10.275, 8.879, 20.043], [6.664, 9.715, 24.59], [8.415, 7.313, 22.586], [8.411, 2.063, 22.578], [8.628, 7.961, 20.655], [9.339, 0.213, 14.468], [4.736, 9.742, 18.955], [4.913, 8.567, 24.167], [9.629, 6.13, 20.789], [4.442, 1.349, 17.72], [1.412, 8.569, 24.171], [1.412, 4.79, 22.78], [6.612, 1.205, 20.462], [4.913, 10.038, 22.775], [8.412, 3.314, 24.164], [2.858, 9.281, 15.168], [8.414, 4.788, 22.778], [3.178, 5.674, 20.854], [8.576, 1.728, 20.341], [3.164, 2.022, 24.534], [3.168, 7.273, 24.543], [6.829, 8.86, 20.798], [6.663, 5.902, 23.069], [3.414, 0.313, 20.981], [0.552, 1.113, 17.801], [0.567, 7.814, 15.88], [4.911, 4.79, 22.779], [6.66, 7.274, 24.538], [6.662, 2.022, 24.532], [4.202, 3.152, 20.04], [8.384, 7.345, 18.755], [4.909, 7.314, 22.583], [8.975, 5.084, 17.413], [4.911, 2.064, 22.578], [10.159, 2.021, 24.537], [1.412, 10.039, 22.778], [3.162, 0.653, 23.063], [1.41, 7.316, 22.588], [1.685, 1.288, 19.387], [8.279, 5.207, 19.416], [8.414, 8.566, 24.169], [4.722, 1.302, 19.745], [3.162, 9.715, 24.591], [1.409, 2.066, 22.581], [4.912, 3.314, 24.164], [10.165, 9.713, 24.594], [10.16, 7.271, 24.546], [1.498, 9.994, 20.352], [10.162, 5.904, 23.072], [3.57, 9.962, 17.153], [1.411, 3.316, 24.166], [6.665, 0.651, 23.062], [3.162, 5.904, 23.071], [2.89, 6.843, 19.054], [10.186, 0.731, 20.998], [1.015, 6.296, 18.371], [3.774, 5.196, 18.244], [0.374, 4.976, 17.025], [5.04, 4.976, 20.036], [4.87, 8.716, 20.72], [6.662, 4.462, 24.592], [6.477, 4.615, 18.623], [5.267, 9.731, 15.925], [9.101, 3.57, 20.142], [1.665, 5.121, 15.532], [10.162, 4.462, 24.594], [4.567, 8.848, 14.184], [3.161, 4.462, 24.594], [2.516, 7.054, 15.362], [10.362, 8.22, 17.92], [7.514, 0.744, 16.395], [6.105, 6.911, 17.151], [3.374, 7.844, 17.319], [1.939, 0.838, 16.324], [3.472, 3.263, 16.257], [1.442, 3.658, 20.364], [9.087, 1.448, 18.44], [0.884, 3.166, 17.536], [5.657, 4.159, 11.524], [0.743, 9.826, 15.199], [1.616, 9.594, 18.291], [9.932, 10.085, 16.914], [7.059, 5.267, 10.555], [7.705, 6.936, 11.597], [4.95, 7.093, 19.558], [4.751, 7.074, 14.949]]}, "structure_after_r2SCAN": {"cell_angstrom": [10.5, 10.5, 30.0], "elements": "O Si O O O O Si O O O Si O O Si O O Si Si Si O O Si O O O Si Si O Si O O O Si O O Si Si O O Si O Si O Si O O O O Si Si O O Si O O Si O O Si O O O O O O O Si O O O Si O O O Hf O O O O O Hf O O Hf O O Hf O O O Hf O O O Hf O O O Hf O Hf O O O O O O O O O O O Hf O O Hf Hf Hf O O Hf O O Hf Hf Hf Hf Hf Hf Hf O O O Hf Hf Hf O O O O O O Hf O Yb Yb Ra Ra O O Ra Ra O O O Yb O O Yb O O O", "tags": "010010001011001101110100101100110100100110001000000100100001011101101111112212221112112212212112212111222112122222112122222121222111111121111212111111111111111111", "positions_angstrom": [[7.891, 5.193, 6.544], [9.16, 2.044, 10.766], [6.822, 0.282, 8.274], [1.609, 0.13, 8.225], [1.742, 1.019, 10.512], [0.536, 1.276, 6.103], [8.693, 3.921, 7.209], [8.406, 7.182, 8.246], [1.981, 8.77, 10.868], [0.491, 7.145, 8.138], [9.994, 4.464, 10.019], [7.75, 1.74, 10.094], [2.058, 3.404, 5.595], [9.74, 7.282, 9.184], [9.817, 6.027, 10.205], [7.085, 8.989, 10.121], [4.563, 2.6, 8.483], [1.946, 10.251, 11.512], [2.366, 4.732, 10.96], [9.121, 3.664, 11.134], [5.439, 8.671, 7.978], [9.682, -0.051, 12.957], [3.94, 5.146, 5.456], [1.858, 6.798, 5.865], [3.409, 4.971, 9.776], [4.308, 0.776, 6.154], [2.884, 7.538, 11.488], [0.796, 10.144, 12.692], [6.03, 9.64, 9.128], [7.02, 7.79, 6.072], [5.788, 9.748, 12.692], [5.137, 1.767, 12.146], [7.302, 1.797, 8.54], [9.558, 8.508, 10.185], [4.41, 7.724, 5.71], [0.564, 7.515, 6.542], [8.181, 8.425, 11.15], [9.622, 7.086, 5.914], [4.414, 2.258, 5.406], [4.536, 3.093, 11.421], [9.42, 1.325, 12.138], [1.221, 1.483, 9.027], [6.127, 2.892, 8.581], [3.434, 6.524, 6.192], [3.417, 7.796, 12.96], [3.928, 3.719, 7.529], [5.436, 10.142, 5.797], [4.317, 1.161, 7.746], [8.194, 6.815, 6.665], [3.628, 3.622, 5.94], [8.135, 2.38, 7.256], [1.957, 6.173, 11.553], [0.884, 2.815, 6.524], [3.536, 6.479, 7.802], [10.156, 1.798, 9.488], [1.424, 10.497, 6.603], [8.848, 4.271, 8.769], [2.868, 0.084, 5.866], [5.616, 8.594, 6.361], [1.023, 4.062, 10.271], [0.703, 9.109, 6.284], [3.33, 10.524, 12.278], [3.105, 3.712, 12.0], [4.977, 10.344, 10.174], [10.112, 3.799, 6.435], [4.01, 2.502, 9.968], [4.283, 6.216, 9.206], [1.507, 2.741, 8.04], [5.833, 5.901, 9.056], [8.652, 9.349, 12.388], [4.883, 0.193, 11.78], [4.047, 7.36, 10.348], [3.371, 8.182, 20.437], [7.384, 5.474, 20.921], [10.776, 0.437, 23.038], [9.028, 9.821, 22.751], [10.887, 8.667, 20.047], [7.276, 9.499, 24.562], [9.027, 7.097, 22.558], [9.024, 1.848, 22.551], [9.234, 7.782, 20.649], [9.634, 0.077, 14.525], [5.298, 9.521, 18.956], [5.525, 8.351, 24.14], [10.21, 5.941, 20.738], [5.035, 1.084, 17.682], [2.025, 8.353, 24.143], [2.025, 4.574, 22.753], [7.202, 1.012, 20.409], [5.525, 9.822, 22.748], [9.025, 3.098, 24.137], [3.31, 9.054, 15.209], [9.026, 4.572, 22.751], [3.786, 5.474, 20.853], [9.167, 1.535, 20.35], [3.777, 1.806, 24.507], [3.78, 7.057, 24.516], [7.434, 8.669, 20.822], [7.276, 5.686, 23.042], [4.003, 0.138, 20.973], [1.102, 0.902, 17.81], [1.045, 7.644, 15.835], [5.523, 4.574, 22.752], [7.272, 7.058, 24.51], [7.275, 1.806, 24.505], [4.821, 2.939, 19.959], [8.928, 7.214, 18.755], [5.522, 7.098, 22.556], [9.529, 5.0, 17.396], [5.523, 1.848, 22.551], [10.772, 1.805, 24.51], [2.025, 9.823, 22.75], [3.775, 0.437, 23.036], [2.022, 7.1, 22.561], [2.28, 1.061, 19.354], [8.836, 5.036, 19.393], [9.027, 8.35, 24.142], [5.299, 1.083, 19.722], [3.774, 9.499, 24.563], [2.022, 1.85, 22.553], [5.524, 3.098, 24.137], [10.777, 9.497, 24.566], [10.773, 7.055, 24.519], [2.099, 9.794, 20.345], [10.775, 5.688, 23.045], [4.091, 9.736, 17.17], [2.024, 3.101, 24.139], [7.277, 0.435, 23.035], [3.774, 5.689, 23.044], [3.47, 6.641, 19.088], [10.786, 0.539, 20.987], [1.636, 6.093, 18.271], [4.339, 5.013, 18.26], [0.898, 4.743, 17.008], [5.632, 4.767, 20.009], [5.486, 8.485, 20.698], [7.275, 4.247, 24.565], [7.054, 4.464, 18.598], [5.757, 9.436, 15.895], [9.634, 3.376, 20.065], [2.143, 4.902, 15.506], [10.775, 4.246, 24.567], [4.963, 8.642, 14.198], [3.773, 4.247, 24.567], [3.001, 6.828, 15.52], [10.906, 7.999, 17.914], [7.937, 0.393, 16.666], [6.625, 6.728, 17.086], [3.947, 7.63, 17.341], [2.431, 0.627, 16.307], [4.007, 3.082, 16.413], [2.016, 3.477, 20.337], [9.657, 1.195, 18.479], [1.374, 2.939, 17.532], [5.694, 4.182, 11.451], [1.174, 9.654, 15.176], [2.19, 9.348, 18.295], [10.49, 9.859, 16.916], [7.111, 5.29, 10.515], [7.693, 6.973, 11.582], [5.541, 6.88, 19.55], [5.127, 6.83, 14.826]]}, "run_times": ["melt and quench of 2 cells with the learned potential PET-MAD, 64 runs (162 atoms): 2,057 to 6,083 s each on 4 vCPUs (AMD EPYC, Intel Xeon).", "r²SCAN relaxation in VASP, 128 runs (162 atoms): 1,213 to 7,098 s each on 16 vCPUs (AMD EPYC, Intel Xeon).", "HSE06 single point in VASP, 4 runs (162 atoms): 1,849 to 2,240 s each on 16 vCPUs (AMD EPYC, Intel Xeon)."]}